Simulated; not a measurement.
{"formula": "BaCaCuF7", "space_group": "P2_1/c", "property": "orbital make-up of the electronic states", "method": {"name": "r²SCAN, with Löwdin's projections of the states", "program": "our DFT code", "known_error": "In our tests on 61 crystals, our DFT code and VASP agreed within 0.05 eV on a centre and 1 point on a share nine times in ten, but another choice of orbitals often changes a share by 10 to 60% of itself, and typically moves a centre by 0.1 eV, or by 0.3 for an early metal's d and 0.7 for a metal's p."}, "notes": ["Our DFT code projects the states on free atoms' orbitals, made orthogonal by Löwdin's method, and our own script averages over energy, so counts and shares are approximate.", "A shell's centre is the mean energy of the middle 80% of its filled states, over all its element's atoms, and its marks are the means around their 10% and 90% points. Its count includes its share of the bonds, so a formally empty shell has one too.", "What a shell has below the lowest energy that is counted, as in the 2s bands of N, O and F, is left out, so its count can be short.", "Energies are from the valence-band top, and states are counted down to −12 eV, or −17 for Ba 5p. A shell may have gaps between its marks, so its centre is a mean and needn't be a level. Weight in a distant band can pull a mark far out, and the centre too.", "The shares of the highest filled and the lowest empty state are means over any states that are degenerate with them. Those within 0.3 eV can differ, since a flatter band nearby can outweigh that state.", "The rest of the states lies in shells that aren't named, such as most elements' outer s, or in no orbital, as between the atoms. Most metals' empty p shells aren't projected on, so their neighbours' counts and shares take in part of that weight.", "The empty d shells of Ba and Ca are projected on for the shares, and not for the counts.", "The d shells of Ba and Ca are wide enough to take in part of the neighbours' states, so their weight in the filled states can be too high.", "These states are calculated without spin–orbit coupling, which would split Ba 5p.", "The remaining notes are on the crystal's structure and ground state.", "r²SCAN can choose the wrong magnetic order, or give one to a crystal that really has none."], "caution": "The crystal's structure or ground state is in some doubt; see the notes after the results.", "values": {"filled_shells": {"Ba 5p": {"electrons_per_atom": 5.9, "centre_eV": -8.6, "lower_mark_eV": -8.7, "upper_mark_eV": -7.6}, "Cu 3d": {"electrons_per_atom": 8.7, "centre_eV": -3.25, "lower_mark_eV": -5.3, "upper_mark_eV": -0.8}, "F 2p": {"electrons_per_atom": 5.7, "centre_eV": -1.78, "lower_mark_eV": -3.9, "upper_mark_eV": -0.4}}, "shares_within_0.3_eV_of_the_valence_band_top_percent": {"F 2p": 88, "Cu 3d": 9, "Ba 5d": 1, "Ca 3d": 1, "the rest": 2}, "shares_within_0.3_eV_of_the_conduction_band_bottom_percent": {"Cu 3d": 57, "F 2p": 40, "the rest": 3}, "shares_of_the_highest_filled_state_percent": {"F 2p": 88, "Cu 3d": 10, "the rest": 1}, "shares_of_the_lowest_empty_state_percent": {"Cu 3d": 58, "F 2p": 38, "Ba 5d": 1, "the rest": 3}}, "structure": {"cell": {"a": 5.484, "b": 10.86, "c": 9.375, "beta": 92.14}, "sites": [["Ba", "4e", 0.232, 0.1529, 0.4805], ["Ca", "4e", 0.2251, 0.5768, 0.3619], ["Cu", "4e", 0.3085, 0.655, 0.6972], ["F", "4e", 0.0305, 0.732, 0.7736], ["F", "4e", 0.1123, 0.5266, 0.1438], ["F", "4e", 0.1426, -0.0213, 0.1086], ["F", "4e", 0.2291, 0.7406, 0.5273], ["F", "4e", 0.4136, 0.1048, 0.9058], ["F", "4e", 0.3998, 0.5563, 0.8532], ["F", "4e", 0.5036, 0.7126, 0.2717]], "relaxed_in": "r²SCAN", "starting_structure": "a calculated one from the Materials Project"}, "ground_state": {"method": "r²SCAN", "program": "our DFT code", "energy_above_hull_meV_per_atom": 16, "magnetic_order": "antiferromagnetic"}, "notes_on_the_results": {"notes": ["The highest energy at which Ba 5p holds most of the states is −8.43 eV, and the next band begins 2.85 eV above that.", "The remaining notes are on the crystal's structure and ground state.", "The crystal's relaxation moved far from the starting structure.", "Without a U, the gap in r²SCAN of a compound with moments on an open d shell can be several times too narrow."]}, "run_times": {"this_property": ["Our DFT code, r²SCAN single point with density of states, 2 runs (40 atoms, 45 k-points, 300-point k-mesh for the density of states, spin-polarised): 6.7 to 8.2 min each on 16 vCPUs (AMD EPYC).", "Of these, the runs added for the analysis of the shells (methods run: r²SCAN) used 2.2 vCPU-hours.", "Of these, the runs added for the analysis of the band edges (methods run: r²SCAN) used 1.8 vCPU-hours.", "A calculation may also rest on runs that weren't added for it."]}}